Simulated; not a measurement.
{"formula": "Tb2S3", "space_group": "Pnma", "property": "point defect", "of": {"defect": "N on S's site", "site": ["S", "4c", 0.1193, 0.25, 0.9444]}, "method": {"name": "HSE06 supercell at one k-point, with the atoms held where r²SCAN left them after a search in PBEsol, and corrected for its size", "program": "VASP 6.6.1, with our DFT code for the band gap and the permittivities, and pydefect 0.10.1 for the correction"}, "notes": ["Charges from +1 to −1 were calculated, in a supercell of 60 atoms whose images lie 10.5 Å apart. There, at one mean-value k-point, away from Γ, VASP relaxed twelve defect structures with PBEsol, and then, with r²SCAN, the best at each charge that the defect held. A relaxation stops, often at its first step in the second functional, once it is predicted to gain under 4 meV more in the first or 8 meV in the second, and that gain is counted. One that runs out of steps may have up to 50 meV left. The size correction (after Kumagai and Oba) uses a static permittivity of 16.9 to 18.4 by axis. Of three sites it is on the one that is lowest at a charge of −1, by 0.15 and 0.37 eV in PBEsol. Its other charges were started only there, and on another site its levels may differ.", "Only the nearest neighbours are listed, so longer bonds may be left out.", "The remaining notes are on the crystal's structure and ground state.", "Tb is calculated as trivalent, with its 4f electrons held in the core, so their moment and levels are left out. Its PAW file is pslibrary's, regenerated with an added f projector that was set by agreement with VASP."], "structure": {"cell": {"a": 10.676, "b": 3.886, "c": 10.503}, "sites": [["Tb", "4c", 0.01, 0.25, 0.1866], ["Tb", "4c", 0.1919, 0.25, 0.504], ["S", "4c", 0.1193, 0.25, 0.9444], ["S", "4c", 0.2724, 0.25, 0.1961], ["S", "4c", 0.454, 0.25, 0.8731]], "relaxed_in": "r²SCAN", "starting_structure": "a calculated one from the Materials Project"}, "values": {"host_band_gap_eV": 1.32, "stable_charges": [1, -1], "transition_levels": [{"charges": "+1/-1", "above_valence_band_eV": 0.95, "below_conduction_band_eV": 0.38}]}, "ground_state": {"method": "r²SCAN", "program": "our DFT code", "energy_above_hull_meV_per_atom": 0, "magnetic_order_without_4f_moments": "none"}, "notes_on_the_results": {"notes": ["VASP then ran HSE06 on two of the defect's structures and on the perfect cell, with the atoms held. Those are the states that were stable in r²SCAN or might become so, and the hybrid hasn't tested any other charge. The valence-band top is the perfect cell's highest level, moved by r²SCAN's step from its k-point to the true top, and the gap of 1.3 eV is HSE06's by our DFT code. The 4f electrons of Tb are held in the core, so any band edge, level or trapping that they would bring is left out.", "As the Fermi level rises through the gap, the defect's charge goes from +1 to −1. (+1/−1) lies 0.95 eV above the valence-band top and 0.38 eV below the conduction-band bottom. It takes more than one electron at once (negative U), and there the charge 0 lies 0.36 eV higher by a hydrogen-like estimate.", "Counting from the valence-band top, the study from r²SCAN's energies, in the same gap, has (+1/−1) at 0.85 eV.", "At a charge of −1, it has 3 Tb at 2.27 to 2.31 Å and 1 S at 3.23 Å, where S had 5 Tb at 2.75 to 2.87 Å and 1 S at 3.11 Å (of which 2 Tb are now 3.08 Å away), and lies 0.4 Å off the site. At a charge of +1, it has 1 S at 1.82 Å and 3 Tb at 2.37 Å, where S had 5 Tb at 2.75 to 2.87 Å and 1 S at 3.11 Å (of which 2 Tb are now 3.83 Å away), and lies 1.2 Å off the site.", "The remaining notes are on the crystal's structure and ground state.", "At its size, the gap in r²SCAN is typically 20 to 40% too narrow, by our tests, and can be under half the real one."], "on_the_method": {"known_error": "Only two deep acceptors' levels were checked, which were 0.06 and 0.13 eV deeper than measured."}}, "run_times": {"this_property": ["Our DFT code, r²SCAN single point (20 atoms, 24 k-points): 10 s on 4 vCPUs (AMD EPYC).", "Our DFT code, HSE06 single point (20 atoms, 32 k-points): 84 s on 32 vCPUs (AMD EPYC).", "Our DFT code, r²SCAN single point with band energies (20 atoms, 48 k-points, bands at 4 k-points): 20 s on 4 vCPUs (AMD EPYC).", "Our DFT code, r²SCAN DFPT Γ-point phonons, permittivity and Born charges with their ground state (20 atoms, 72 k-points, 432-point k-mesh for the field's response in a reduced basis): 13 min on 16 vCPUs (AMD EPYC).", "pydefect, finite-size charge corrections, 13 runs: 2 to 4 s each on 4 vCPUs (AMD EPYC), summing to 38 s.", "Its runs, timed or not, include those on the perfect crystal, and the semilocal search for the defect's structures."]}}